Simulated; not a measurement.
{"formula": "Cs4CaCd3F12", "space_group": "Im-3m", "property": "band gap", "method": {"name": "HSE06, without phonons or spin–orbit coupling, but for the values that name the coupling", "program": "dft"}, "notes": ["Whether the gap is direct is left open, since the calculated cell is nearly 4 copies of a smaller one, whose bands it folds together."], "values": {"band_gap_eV": 6.0, "gap_type": null, "least_direct_gap_eV": null, "band_gap_with_spin_orbit_eV": 5.99}, "structure": {"cell": {"a": 8.972}, "sites": [["Cs", "8c", 0.25, 0.25, 0.25], ["Ca", "2a", 0, 0, 0], ["Cd", "6b", 0, 0.5, 0.5], ["F", "12d", 0.25, 0, 0.5], ["F", "12e", 0.2509, 0, 0]], "relaxed_in": "r²SCAN", "starting_structure": "a calculated one from the Alexandria database"}, "ground_state": {"method": "r²SCAN", "program": "dft", "energy_above_hull_meV_per_atom": 0, "band_gap_eV": 4.74, "magnetic_order": "none"}, "notes_on_the_results": {"notes": ["The gap with spin–orbit coupling is HSE06's, less the 0.01 eV that the coupling takes from the gap in r²SCAN on this structure."], "on_the_method": {"known_error": "In our tests on ten ionic halides to which it gave 4 to 6 eV, HSE06 was 1.1 to 2.6 eV narrower than the measured band gap."}}, "run_times": {"this_property": ["HSE06 single point with band energies (20 atoms, 3×3×3 k-mesh, bands at 2 k-points): 30 s on 16 vCPUs (Intel Xeon).", "r²SCAN+SOC single point with band energies (20 atoms, 3×3×3 k-mesh, with a search for the band edges over many further k-points): 9 s on 16 vCPUs (Intel Xeon).", "Together these used 10 vCPU-minutes.", "Of these, the runs added for a study of the band edges with spin–orbit coupling (methods run: r²SCAN+SOC) used 2.4 vCPU-minutes.", "A calculation may also rest on runs that weren't added for it."]}}